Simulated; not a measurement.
{"formula": "Cs4Ca3InBr12", "space_group": "Im-3m", "property": "band gap", "method": {"name": "HSE06, without phonons or spin–orbit coupling", "program": "dft", "known_error": "We have no test on such magnets, and in our tests on 44 magnetic insulators of 3d metals HSE06 missed the measured gap by 0.7 eV on average."}, "notes": ["HSE06 with spin–orbit coupling isn't set up here for magnets.", "Spin–orbit coupling, which is left out, may change this gap.", "The remaining notes are on the crystal's structure and ground state.", "r²SCAN+rVV10 can choose the wrong magnetic order, or give one to a crystal that really has none."], "values": {"band_gap_eV": 0.77, "gap_type": null, "least_direct_gap_eV": null, "band_gap_with_spin_orbit_eV": null, "sizes_of_the_largest_moments_within_atomic_spheres_μB": {"In": 0.32}}, "structure": {"cell": {"a": 11.331}, "sites": [["Cs", "8c", 0.25, 0.25, 0.25], ["Ca", "6b", 0, 0.5, 0.5], ["In", "2a", 0, 0, 0], ["Br", "12d", 0.25, 0, 0.5], ["Br", "12e", 0.2503, 0, 0]], "relaxed_in": "r²SCAN+rVV10", "starting_structure": "a calculated one from the Alexandria database"}, "ground_state": {"method": "r²SCAN+rVV10", "program": "dft", "energy_above_hull_meV_per_atom": 42, "band_gap_eV": 0.36, "magnetic_order": "antiferromagnetic", "kind_of_order_is_decided_in_this_method": false}, "notes_on_the_results": {"notes": ["Whether the gap is direct is left open, since the calculated cell, of 40 atoms, is nearly 8 copies of a smaller one, whose bands it folds together."]}, "run_times": {"this_property": ["HSE06 single point with band energies (40 atoms, 3 k-points, bands at 9 k-points, spin-polarised): 4.0 min on 32 vCPUs (Intel Xeon)."]}}